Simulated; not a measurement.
{"material": "ErSi on ZnO(000-1)", "family": "contacts to zinc oxide and gallium oxide", "design": {"semiconductor": "ZnO", "face": "(000-1)", "contact": "ErSi"}, "name": "ErSi on ZnO(000-1)", "semiconductor": "ZnO", "semiconductor_face": "(000-1)", "contact": "ErSi", "contact_structure": "CrB type", "contact_space_group": "Cmcm", "spin": "none, so any magnetic order is left out", "terminating_element": null, "segregated_element": null, "method": "Periodic cells of alternating semiconductor and contact, each with two interfaces and its own orientation of the contact, which takes the strain. The learned potential PET-MAD chose each cell's endings and arrangement. Our DFT code then relaxed all but the semiconductor's middle in r²SCAN (PAW, 480 eV). That build's own runs of the bulk crystals set its energies and levels against tables of the crystals' lattices, energies of formation and HSE06 band edges. A barrier joins r²SCAN's Fermi level to the bulk's HSE06 band edges through the electrostatic potential in that middle, with spin–orbit coupling in the valence edge. It is the named face's, and the interface energy is the mean of that face's and the opposite one's. The interface energy is against the bulk semiconductor and the strained contact, whose strain energy is the learned potential's, at the chemical potentials given, which are in the middle of any range that is left free, and against the pure element for any added atoms. That with no reservoir has each cell at the potentials that favour it least, of those that the two crystals allow. A relaxation has settled once its forces are under 0.12 eV/Å and the next step promises under 0.03 eV, or once they are under 0.35 eV/Å and two steps have gained under 0.03 eV.", "check_against_measurements": {"summary": "This method failed its comparison with measurements on such contacts. Against published electron barriers of 28 contacts on ZnO and β-Ga₂O₃, it was 0.57 eV off (root mean square), and 0.28 eV too low on average. The difference between two contacts was 0.75 eV off, which is worse than the 0.25 eV of predicting none, as it makes barriers vary with the metal far more than measured ones do. Compounds and interface energies are unchecked. That comparison came before the search was made to favour stoichiometric faces, and a rerun of most of its cases was still worse than predicting none. The calculated gaps of ZnO and β-Ga₂O₃ are only 2.50 and 4.19 eV, against a measured 3.35 (as quoted in Allen's thesis, University of Canterbury, 2008) and 4.88 (as quoted by Mock et al., Physical Review B 96, 245205, 2017), so hole barriers are probably too low. So these values are this method's, and aren't known to be a real contact's.", "properties": {}}, "notes": ["on this polar face the barrier is rough, as the potential's slope in the semiconductor's middle is followed in a straight line to the face", "the 4f electrons of Er are held in the core, as for a trivalent atom", "every interface is clean and at 0 K; the search lets the outer 3 to 4 Å of each crystal mix, which for a reactive metal can take up most or all of the contact, as that may be only 11 Å thick", "the search is short and can miss the lowest arrangement, and the barriers have no image lowering or band bending", "the k-mesh is shifted to leave out the zone's centre, so states at a band's very edge aren't sampled; a negative barrier means that the Fermi level lies in the band, and its size is rough", "VASP supplied the band edges' small steps from the k-mesh to the true extrema, and the spin–orbit shift", "the learned potential was given Y in place of Er", "in choosing the cells, any more or less O than a stoichiometric face has was priced at whichever end of the semiconductor's range of chemical potentials favours it least", "the search could add or remove outer atoms, so the element that meets the contact needn't be the one that usually ends this face"], "caution": "Some of these results are doubtful; see the notes after them.", "electron_barrier_eV": -0.81, "hole_barrier_eV": 3.31, "hse06_band_gap_eV": 2.5, "interface_energy_J_per_m2": -4.4, "interface_energy_with_no_reservoir_J_per_m2": -1.54, "values_are": "means over the cells", "cells_without_a_result": 0, "barrier_standard_error_eV": 0.27, "barrier_standard_error_is": "from the 0.27 eV by which such a contact's cells usually scatter", "chemical_potentials_against_the_elements_eV": {"Zn": -1.64, "O": -1.64, "Er": -0.88, "Si": -0.88}, "cells": [{"contact_face": "(010)", "contact_strains_percent": [1.5, -2.2], "area_angstrom2": 63.6, "formula": "Er25O65Si16Zn56", "electron_barrier_eV": -0.81, "hole_barrier_eV": 3.31, "interface_energy_J_per_m2": -4.4, "rough_electron_barrier_at_the_opposite_face_eV": null, "depth_of_the_deepest_atom_whose_bonding_differs_from_the_bulks_angstrom": 5.6, "k_mesh": [4, 4, 1], "largest_force_eV_per_angstrom": 0.118, "relaxation_settled": true, "thickest_mixed_layer_angstrom": 2.9, "contact_atoms": 41, "contact_atoms_over_3.6_angstrom_from_the_semiconductors": 16, "structure_from_the_learned_potential": {"lattice_angstrom": [[6.478, 5.61, 0.0], [-8.097, 2.805, 0.0], [3.364, 0.352, 37.595]], "species": ["Si", "Si", "Si", "Si", "Er", "Er", "Er", "Er", "O", "O", "O", "O", "O", "O", "O", "Er", "Er", "Er", "Er", "O", "Er", "O", "O", "O", "O", "Zn", "O", "Zn", "Zn", "Zn", "O", "Zn", "Zn", "Zn", "Zn", "Zn", "Zn", "Zn", "Zn", "Zn", "Zn", "O", "O", "O", "O", "O", "O", "O", "Zn", "Zn", "Zn", "Zn", "Zn", "Zn", "Zn", "O", "O", "O", "O", "O", "O", "O", "Zn", "Zn", "Zn", "Zn", "Zn", "Zn", "Zn", "O", "O", "O", "O", "O", "O", "O", "Zn", "Zn", "Zn", "Zn", "Zn", "Zn", "Zn", "O", "O", "O", "O", "O", "O", "O", "Zn", "Zn", "Zn", "Zn", "Zn", "Zn", "Zn", "O", "O", "O", "O", "O", "O", "O", "Zn", "Zn", "Zn", "Zn", "Zn", "Zn", "Zn", "O", "O", "O", "O", "O", "O", "O", "Zn", "Zn", "Zn", "Zn", "Zn", "Zn", "O", "O", "O", "O", "Er", "O", "O", "O", "Er", "Er", "Er", "O", "O", "Zn", "Er", "Er", "Er", "Er", "Si", "Si", "Si", "Si", "Si", "Si", "Si", "Si", "Er", "Er", "Er", "Er", "Er", "Er", "Er", "Er", "Si", "Si", "Si", "Si"], "cartesian_positions_angstrom": [[-5.436, 4.723, -14.87], [-0.152, 6.558, -14.845], [3.852, 5.177, -14.819], [-1.247, 3.225, -14.8], [-2.779, 5.544, -13.788], [-4.098, 2.237, -13.662], [0.082, 0.61, -13.651], [1.302, 4.291, -13.277], [-6.078, 3.039, -12.547], [-3.323, 3.907, -12.307], [-2.205, 7.033, -12.187], [-1.353, 1.4, -12.15], [2.012, 6.239, -12.17], [2.533, 3.432, -11.578], [-0.05, 4.605, -11.396], [-0.145, 6.822, -11.468], [3.997, 5.234, -11.569], [-1.64, 3.18, -10.979], [-5.012, 4.165, -10.864], [-6.236, 2.51, -9.764], [1.486, 4.194, -9.623], [-3.23, 3.664, -9.484], [-0.201, 2.678, -9.319], [3.4, 5.302, -9.548], [2.45, 2.37, -8.852], [0.84, 1.124, -8.672], [-0.002, 5.477, -8.011], [-3.849, 5.124, -8.148], [-5.553, 1.733, -8.045], [-2.261, 0.056, -7.86], [-0.154, -0.108, -7.586], [-1.007, 3.572, -7.772], [-3.238, 2.449, -7.714], [-1.805, 6.355, -7.707], [-4.89, 2.777, -5.744], [-3.28, 5.575, -5.644], [-1.703, 2.818, -5.591], [0.05, 5.611, -5.478], [-0.048, 0.043, -5.566], [1.655, 2.803, -5.194], [3.272, 5.682, -5.663], [-6.476, 3.717, -4.969], [3.266, 3.78, -4.935], [-3.324, 3.742, -4.903], [-1.617, 6.527, -5.02], [-1.592, 0.999, -4.866], [0.002, 3.743, -4.941], [1.637, 6.538, -4.925], [-6.478, 3.74, -2.929], [3.239, 3.74, -2.929], [-3.239, 3.74, -2.929], [-1.619, 6.545, -2.929], [-1.619, 0.935, -2.929], [0.0, 3.74, -2.929], [1.619, 6.545, -2.929], [-4.858, 2.805, -2.296], [-3.239, 5.61, -2.296], [-1.619, 2.805, -2.296], [0.0, 5.61, -2.296], [0.0, 0.0, -2.296], [1.619, 2.805, -2.296], [3.239, 5.61, -2.296], [-4.858, 2.805, -0.316], [-3.239, 5.61, -0.316], [-1.619, 2.805, -0.316], [0.0, 5.61, -0.316], [0.0, 0.0, -0.316], [1.619, 2.805, -0.316], [3.239, 5.61, -0.316], [-6.478, 3.74, 0.316], [3.239, 3.74, 0.316], [-3.239, 3.74, 0.316], [-1.619, 6.545, 0.316], [-1.619, 0.935, 0.316], [0.0, 3.74, 0.316], [1.619, 6.545, 0.316], [-6.478, 3.74, 2.296], [3.239, 3.74, 2.296], [-3.239, 3.74, 2.296], [-1.619, 6.545, 2.296], [-1.619, 0.935, 2.296], [0.0, 3.74, 2.296], [1.619, 6.545, 2.296], [-4.858, 2.805, 2.929], [-3.239, 5.61, 2.929], [-1.619, 2.805, 2.929], [0.0, 5.61, 2.929], [0.0, 0.0, 2.929], [1.619, 2.805, 2.929], [3.239, 5.61, 2.929], [-4.854, 2.814, 4.887], [-3.253, 5.584, 4.884], [-1.623, 2.782, 4.885], [-0.01, 5.585, 4.891], [-0.009, 0.026, 4.887], [1.612, 2.815, 4.883], [3.272, 5.604, 4.885], [-6.475, 3.752, 5.546], [3.237, 3.735, 5.556], [-3.222, 3.724, 5.585], [-1.637, 6.555, 5.485], [-1.619, 0.94, 5.635], [-0.015, 3.712, 5.58], [1.629, 6.536, 5.479], [1.651, 6.524, 7.406], [-1.677, 6.597, 7.413], [-6.465, 3.782, 7.491], [3.218, 3.729, 7.5], [-3.162, 3.695, 7.536], [-0.041, 3.66, 7.531], [-1.628, 0.956, 7.605], [-0.03, 5.614, 7.943], [-4.846, 2.783, 8.085], [-3.234, 5.596, 8.139], [-8.063, 2.813, 8.178], [3.208, 5.595, 8.204], [1.616, 2.822, 8.254], [-1.609, 2.792, 8.443], [-0.088, 5.696, 9.806], [-4.944, 2.702, 9.982], [-3.235, 5.566, 10.053], [-7.942, 2.775, 10.113], [3.097, 5.52, 10.145], [1.661, 2.919, 10.216], [-1.622, 6.501, 10.848], [1.484, 6.523, 10.81], [-6.403, 3.806, 10.846], [-1.612, 0.556, 10.843], [-1.573, 2.724, 10.804], [0.153, 4.056, 10.882], [-3.483, 3.754, 10.933], [3.355, 3.686, 10.992], [4.956, 4.58, 12.536], [-4.946, 4.124, 12.586], [0.337, 5.681, 12.618], [-1.321, 6.688, 13.597], [-4.04, 5.696, 13.691], [-0.529, 2.501, 13.707], [-2.167, 5.03, 15.035], [2.124, 3.497, 15.167], [-7.335, 2.734, 15.163], [-3.245, 1.443, 15.187], [0.625, 5.908, 16.017], [-4.713, 3.79, 16.02], [-0.618, 2.496, 16.129], [4.636, 4.685, 16.131], [-5.273, 2.086, 17.568], [-1.219, 0.754, 17.665], [-4.072, 5.612, 17.543], [0.009, 4.219, 17.644], [1.426, 1.755, 18.292], [-2.657, 3.187, 18.279], [2.629, 5.267, 18.264], [-1.434, 6.668, 18.221], [-5.269, 2.115, 20.628], [-1.224, 0.724, 20.66], [-4.063, 5.617, 20.632], [-0.014, 4.208, 20.638], [1.416, 1.76, 21.372], [-2.65, 3.175, 21.338], [2.615, 5.256, 21.191], [-1.412, 6.688, 21.144]]}, "structure_relaxed_in_r2scan": {"lattice_angstrom": [[6.478, 5.61, 0.0], [-8.097, 2.805, 0.0], [3.645, 0.372, 37.201]], "species": ["Si", "Si", "Si", "Si", "Er", "Er", "Er", "Er", "O", "O", "O", "O", "O", "O", "O", "Er", "Er", "Er", "Er", "O", "Er", "O", "O", "O", "O", "Zn", "O", "Zn", "Zn", "Zn", "O", "Zn", "Zn", "Zn", "Zn", "Zn", "Zn", "Zn", "Zn", "Zn", "Zn", "O", "O", "O", "O", "O", "O", "O", "Zn", "Zn", "Zn", "Zn", "Zn", "Zn", "Zn", "O", "O", "O", "O", "O", "O", "O", "Zn", "Zn", "Zn", "Zn", "Zn", "Zn", "Zn", "O", "O", "O", "O", "O", "O", "O", "Zn", "Zn", "Zn", "Zn", "Zn", "Zn", "Zn", "O", "O", "O", "O", "O", "O", "O", "Zn", "Zn", "Zn", "Zn", "Zn", "Zn", "Zn", "O", "O", "O", "O", "O", "O", "O", "Zn", "Zn", "Zn", "Zn", "Zn", "Zn", "Zn", "O", "O", "O", "O", "O", "O", "O", "Zn", "Zn", "Zn", "Zn", "Zn", "Zn", "O", "O", "O", "O", "Er", "O", "O", "O", "Er", "Er", "Er", "O", "O", "Zn", "Er", "Er", "Er", "Er", "Si", "Si", "Si", "Si", "Si", "Si", "Si", "Si", "Er", "Er", "Er", "Er", "Er", "Er", "Er", "Er", "Si", "Si", "Si", "Si"], "cartesian_positions_angstrom": [[-5.484, 4.729, -14.718], [-0.196, 6.515, -14.709], [3.834, 5.165, -14.686], [-1.281, 3.24, -14.66], [-2.827, 5.53, -13.595], [-4.198, 2.25, -13.428], [0.051, 0.557, -13.4], [1.309, 4.305, -13.058], [-6.107, 2.974, -12.369], [-3.34, 3.902, -12.178], [-2.208, 7.083, -12.15], [-1.344, 1.377, -11.945], [2.01, 6.23, -12.03], [2.56, 3.424, -11.462], [-0.017, 4.57, -11.282], [-0.227, 6.762, -11.274], [3.978, 5.217, -11.404], [-1.653, 3.184, -10.835], [-5.018, 4.109, -10.707], [-6.234, 2.486, -9.652], [1.476, 4.153, -9.493], [-3.344, 3.371, -9.444], [-0.26, 2.727, -9.188], [3.348, 5.292, -9.43], [2.408, 2.327, -8.818], [0.775, 1.142, -8.608], [0.362, 5.345, -7.74], [-3.925, 5.11, -7.968], [-5.583, 1.701, -7.925], [-2.254, 0.063, -7.781], [-0.192, -0.164, -7.589], [-1.083, 3.885, -7.743], [-3.208, 2.46, -7.675], [-1.908, 6.451, -8.562], [-4.853, 2.787, -5.71], [-3.258, 5.591, -5.681], [-1.678, 2.836, -5.593], [0.064, 5.593, -5.638], [-0.047, -0.047, -5.588], [1.678, 2.794, -5.208], [3.266, 5.718, -5.592], [-6.483, 3.707, -4.969], [3.255, 3.815, -4.902], [-3.311, 3.741, -4.862], [-1.598, 6.48, -4.973], [-1.549, 1.005, -4.859], [0.025, 3.73, -4.931], [1.617, 6.532, -4.892], [-6.478, 3.74, -2.929], [3.239, 3.74, -2.929], [-3.239, 3.74, -2.929], [-1.619, 6.545, -2.929], [-1.619, 0.935, -2.929], [0.0, 3.74, -2.929], [1.619, 6.545, -2.929], [-4.858, 2.805, -2.296], [-3.239, 5.61, -2.296], [-1.619, 2.805, -2.296], [0.0, 5.61, -2.296], [0.0, 0.0, -2.296], [1.619, 2.805, -2.296], [3.239, 5.61, -2.296], [-4.858, 2.805, -0.316], [-3.239, 5.61, -0.316], [-1.619, 2.805, -0.316], [0.0, 5.61, -0.316], [0.0, 0.0, -0.316], [1.619, 2.805, -0.316], [3.239, 5.61, -0.316], [-6.478, 3.74, 0.316], [3.239, 3.74, 0.316], [-3.239, 3.74, 0.316], [-1.619, 6.545, 0.316], [-1.619, 0.935, 0.316], [0.0, 3.74, 0.316], [1.619, 6.545, 0.316], [-6.478, 3.74, 2.296], [3.239, 3.74, 2.296], [-3.239, 3.74, 2.296], [-1.619, 6.545, 2.296], [-1.619, 0.935, 2.296], [0.0, 3.74, 2.296], [1.619, 6.545, 2.296], [-4.858, 2.805, 2.929], [-3.239, 5.61, 2.929], [-1.619, 2.805, 2.929], [0.0, 5.61, 2.929], [0.0, 0.0, 2.929], [1.619, 2.805, 2.929], [3.239, 5.61, 2.929], [-4.88, 2.802, 4.897], [-3.282, 5.576, 4.894], [-1.656, 2.784, 4.891], [-0.036, 5.591, 4.897], [-0.047, 0.029, 4.898], [1.574, 2.815, 4.894], [3.236, 5.612, 4.892], [-6.501, 3.745, 5.531], [3.206, 3.74, 5.532], [-3.255, 3.716, 5.595], [-1.665, 6.553, 5.477], [-1.659, 0.945, 5.64], [-0.054, 3.721, 5.578], [1.598, 6.529, 5.514], [1.594, 6.506, 7.455], [-1.721, 6.594, 7.41], [-6.5, 3.764, 7.482], [3.171, 3.758, 7.476], [-3.222, 3.67, 7.559], [-0.143, 3.688, 7.536], [-1.704, 0.978, 7.621], [-0.094, 5.622, 8.018], [-4.9, 2.767, 8.131], [-3.298, 5.589, 8.094], [-8.13, 2.827, 8.13], [3.162, 5.586, 8.268], [1.549, 2.836, 8.156], [-1.665, 2.794, 8.523], [-0.208, 5.763, 9.895], [-5.007, 2.683, 10.047], [-3.313, 5.588, 9.998], [-8.055, 2.852, 10.06], [3.068, 5.517, 10.234], [1.491, 2.952, 10.075], [-1.788, 6.586, 10.761], [1.438, 6.498, 10.873], [-6.492, 3.852, 10.736], [-1.684, 0.6, 10.92], [-1.674, 2.751, 10.862], [0.06, 4.061, 10.884], [-3.551, 3.779, 10.926], [3.227, 3.605, 10.979], [5.191, 4.631, 12.572], [-5.067, 4.634, 12.329], [0.577, 5.474, 12.652], [-1.018, 6.731, 13.48], [-3.689, 5.69, 13.556], [-0.144, 2.508, 13.628], [-1.978, 5.065, 14.887], [2.35, 3.53, 15.148], [-7.076, 2.717, 15.07], [-2.918, 1.436, 15.114], [0.882, 5.917, 15.879], [-4.465, 3.772, 15.848], [-0.358, 2.519, 16.018], [4.91, 4.692, 15.979], [-4.998, 2.095, 17.445], [-0.94, 0.751, 17.536], [-3.796, 5.605, 17.404], [0.283, 4.219, 17.557], [1.697, 1.765, 18.114], [-2.385, 3.184, 18.1], [2.904, 5.269, 18.06], [-1.163, 6.661, 18.031], [-5.002, 2.135, 20.436], [-0.961, 0.734, 20.478], [-3.813, 5.611, 20.425], [0.242, 4.207, 20.466], [1.681, 1.776, 21.103], [-2.386, 3.177, 21.09], [2.873, 5.257, 20.886], [-1.152, 6.686, 20.869]]}}], "notes_on_the_results": {"why_null": "Values of rough_electron_barrier_at_the_opposite_face_eV that aren't known to be sound are left out.", "notes": ["in cell 1 one or more of the contact's atoms have at least four O neighbours, as in their oxide, which the mixed layer's thickness can miss; the barrier is that of this reacted interface", "in cell 1 the two interfaces together hold much more O than the semiconductor's formula gives, as the search could add and remove atoms; a real contact with less O to draw on could have another barrier", "at electron barriers under 0.37 eV the Fermi level is inside r²SCAN's own conduction band, whose electrons may hold the barrier up", "in its cell the two crystals have mixed, so the interface isn't abrupt: the barrier there is that of the mixed layer found, and not of the contact's own crystal and face, and the interface energy includes the heat of that reaction, as far as this thin cell and short search let it go", "the search could add or remove atoms at the chemical potentials given, as if from a reservoir, and the interface energy includes what that gained; had the two crystals been their only source, with pure elements left over, the same cells would give −1.54 J/m², or less if those elements reacted in turn", "the bulk lattices, and any relaxation that isn't's, with its printed forces, are from older builds, which hold a lanthanide's 4f shell in the core by other PAW files: pslibrary's, with an added f projector"]}, "run_times": ["structure search with the learned potential PET-MAD, 4 runs (119 to 162 atoms): 415 to 860 s each on 16 vCPUs (AMD EPYC, Intel Xeon).", "r²SCAN relaxation in our DFT code (162 atoms): 632 s on 16 vCPUs (AMD EPYC).", "r²SCAN single point of a contact's cell in our DFT code (162 atoms): 88 s on 32 vCPUs (AMD EPYC).", "r²SCAN single point of the bulk semiconductor in our DFT code (4 atoms): 3 s on 16 vCPUs (AMD EPYC).", "r²SCAN single points of the bulk references in our DFT code, 5 runs (2 to 4 atoms): 3 to 8 s each on 8 vCPUs (AMD EPYC, Intel Xeon).", "r²SCAN single points of the bulk references in our DFT code (2 atoms): 5 s on 16 vCPUs (AMD EPYC)."]}